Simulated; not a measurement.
{"formula": "RuB2", "space_group": "P6_3/mmc", "property": "Bader charges", "method": {"name": "r²SCAN, with Bader's analysis of the density", "program": "our DFT code", "known_error": "In our tests on over 100 crystals, our DFT code's and VASP's mean charges of an element differed by 0.01 e in the median, and by about 0.3 e at most, in perchlorates, where our DFT code's match a calculation with all the electrons."}, "notes": ["A Bader charge is not an oxidation state: in a salt it's usually smaller, and in an alloy it also counts how the atoms share the space.", "Our own script averages the atoms' charges, and gives any maximum of the density on a bond between two like atoms of a non-metal or metalloid to those atoms.", "Electrons between the atoms, as in an electride, count as an atom's unless the density has a maximum there."], "structure": {"cell": {"a": 2.913, "c": 7.24}, "sites": [["Ru", "2c", "1/3", "2/3", 0.25], ["B", "4f", "1/3", "2/3", 0.5528]], "relaxed_in": "r²SCAN", "starting_structure": "a calculated one from the Alexandria database"}, "values": {"mean_charges_e": {"Ru": 0.17, "B": -0.08}, "mean_basin_volumes_Å3": {"Ru": 12.8, "B": 6.9}}, "ground_state": {"method": "r²SCAN", "program": "our DFT code", "energy_above_hull_meV_per_atom": 16, "magnetic_order": "none"}, "notes_on_the_results": {"notes": ["The remaining notes are on the crystal's structure and ground state.", "The crystal lies 16 meV per atom above another structure of this formula, a measured one (COD 1510818) in space group Pmmn."]}, "run_times": {"this_property": ["Our DFT code, r²SCAN single point with Bader charges (6 atoms, 2,023 k-points): 21 s on 4 vCPUs (Intel Xeon)."]}}